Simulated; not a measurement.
{"formula": "RbK2TiCl6", "space_group": "P1", "property": "refractive index and optical absorption", "method": {"name": "r²SCAN+U+rVV10 by independent particles, moved to HSE06's gap, without excitons, local fields, phonons or spin–orbit coupling", "program": "dft", "known_error": "We have no test on magnets, and in our tests on 54 other crystals with direct gaps over 1.2 eV, it missed the refractive index measured below the gap by 3% on average."}, "notes": ["In a magnet one shift for all transitions is crude, and those within an ion's own shell, which colour many such crystals, are missing.", "The onsets share the error of HSE06's gap. In our tests on 44 magnetic insulators of 3d metals, HSE06 missed the measured gap, mostly an edge of absorption, by 0.7 eV on average, and was usually too wide.", "Coordinates of k are in the reciprocal axes of the conventional cell.", "The remaining notes are on the crystal's structure and ground state.", "In our tests on five chlorides and bromides, the gap in r²SCAN with a U was up to 1.5 eV too narrow.", "r²SCAN+U+rVV10 can choose the wrong magnetic order, or give one to a crystal that really has none.", "A U can give moments to a compound with one d electron that really has none, as it does the metal SrVO₃, and VO₂, whose ions really pair.", "With a U, an order of the d orbitals can distort a crystal far more than it really does."], "caution": "Some of these results are doubtful; see the notes after them.", "structure": {"cell": {"a": 7.517, "b": 7.522, "c": 7.596, "alpha": 119.64, "beta": 90.18, "gamma": 119.6}, "sites": [["Rb", "1a", 0, 0, 0], ["K", "1a", 0.2108, 0.4253, 0.6373], ["K", "1a", 0.7233, 0.4474, 0.1697], ["Ti", "1a", 0.5074, 0.0147, 0.5235], ["Cl", "1a", 0.1859, 0.58, 0.308], ["Cl", "1a", 0.3135, 0.1465, 0.7582], ["Cl", "1a", 0.395, 0.117, 0.3051], ["Cl", "1a", 0.6081, 0.926, 0.7605], ["Cl", "1a", 0.7228, 0.9128, 0.3057], ["Cl", "1a", 0.8316, 0.4443, 0.7607]], "relaxed_in": "r²SCAN+U+rVV10 (U = 1.4 eV on Ti)", "starting_structure": "a calculated one from the Alexandria database"}, "values": {"refractive_index_at_long_wavelengths": 1.64, "electronic_permittivity": 2.68, "refractive_index_at_589_nm": 1.67, "refractive_index_at_589_nm_by_polarisation": {"at 68° from b": 1.66, "at 26° from c": 1.67, "at 27° from a": 1.68}, "birefringence_at_long_wavelengths": 0.017, "birefringence_at_589_nm": 0.02, "abbe_number": null, "onset_of_direct_absorption_at_1_per_μm_eV": 4.63, "onset_above_band_gap_eV": 1.88, "onset_of_direct_absorption_at_10_per_μm_eV": 4.9, "direct_absorption_at_589_nm_per_μm": 0, "efficiency_of_an_ideal_solar_cell_0.5_μm_thick_by_direct_absorption_percent": 1.0}, "ground_state": {"method": "r²SCAN+U+rVV10", "program": "dft", "energy_above_hull_meV_per_atom": 52, "magnetic_order": "ferromagnetic", "kind_of_order_is_decided_in_this_method": false}, "notes_on_the_results": {"notes": ["Every transition is moved up by 0.91 eV, which makes the least direct gap 2.75 eV, as in HSE06. That is also its band gap.", "The transition across r²SCAN+U+rVV10's least direct gap, at a point near k = (−0.2, 0.4, 0.07), is forbidden or nearly so: its Kane energy 2|p|²/m is under 0.01 eV. No transition at that point up to 3.0 eV higher has a mean Kane energy of 1 eV.", "Direct absorption that is under 1 per μm, but can still matter in a thick piece, begins at the least direct gap of 2.75 eV.", "Some polarisation reaches 1 per μm at 2.85 eV, but from 2.89 to 4.61 eV none does, and only at 4.65 eV do they all. The first polarisation lies at 46° from b and the last at 34° from a, 85° apart. In between, the strongest absorption falls back to 0.00 per μm, at 3.08 eV.", "Up to 10 eV, the mean ε₂, smoothed by 0.1 eV, has 5 peaks, of which the lowest in energy and the most prominent are 1.4 at 5.2 eV, 1.3 at 5.8 eV, 2.4 at 6.9 eV and 2.7 at 8.1 eV.", "The mean index rises by 0.0233 from 656 to 486 nm, for an Abbe number of 28.6, which doesn't count, since the crystal absorbs at or near those wavelengths.", "Sunlight (AM1.5G) offers 3.5 mA/cm² above the band gap of 2.75 eV, of which a film 500 nm thick on a mirror, with no reflection at its front, absorbs 0.4. With only the radiative loss of a perfect absorber with that gap, a film's efficiency would be 1.0%.", "A weaker band lies below the main absorption, and the onset at 1 per μm may be either's.", "The remaining notes are on the crystal's structure and ground state.", "The crystal's structure is within 0.1 Å of space group R3.", "The crystal's relaxation began in space group R3 with 10 atoms in the primitive cell, and didn't keep that symmetry.", "The magnetic order is undecided, since the lowest states are too close to rank with confidence. The spins lie 7.5 Å or more apart and hardly couple, so they would be paramagnetic at all but the lowest temperatures."]}, "run_times": {"this_property": ["HSE06 single point with band energies (10 atoms, 3×3×3 k-mesh, bands at 8 k-points, spin-polarised): 73 s on 16 vCPUs (Intel Xeon).", "r²SCAN+U+rVV10 single point with independent-particle optics (10 atoms, 144 k-points, 72-point k-mesh for the optics, 100 bands, k·p interpolation between the k-points, spin-polarised): 1.7 min on 16 vCPUs (Intel Xeon).", "r²SCAN+U+rVV10 single point with independent-particle optics (10 atoms, 144 k-points, 1 k-point for the optics, 25 empty bands, spin-polarised): 2.1 min on 16 vCPUs (Intel Xeon).", "Together these used 80 vCPU-minutes."]}}